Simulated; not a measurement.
{"formula": "Fr4Cu3F10", "space_group": "C2/m", "property": "electric field gradients and quadrupole couplings", "method": {"name": "r²SCAN", "program": "dft", "known_error": "In our tests on 74 crystals, none a known magnet or with a U, 83 quadrupole couplings lay typically 10% from the measured ones, but small ones can be far off, and in four salts with nearly degenerate d orbitals Fe's Mössbauer splittings were mostly 1.6 to 3 times too large."}, "notes": ["The gradients are for atoms at rest. Vzz is the tensor's principal value of largest size. A coupling is the size of eQVzz/h, for the isotope's tabulated quadrupole moment Q (Stone, IAEA, INDC(NDS)-0833, 2021). A site's number counts its element's sites in the structure's order.", "We haven't compared a gradient at Fr1 and Fr2 with measurement, so the known error doesn't cover it.", "The gradients are those of the magnetic state, whose order, uneven filling of the orbitals or slight distortion can give a site a gradient or an asymmetry that the structure's symmetry forbids. Where it makes a site's atoms differ, the largest is given. An NQR line leaves out the hyperfine field of that order, which would split it.", "The values leave out spin–orbit coupling.", "The remaining notes are on the crystal's structure and ground state.", "Nearly all the compounds of Fr from which the hull is built are copies of like elements' compounds, so a missing competing phase is likelier than usual.", "r²SCAN can choose the wrong magnetic order, or give one to a crystal that really has none."], "caution": "The crystal's structure or ground state is in some doubt; see the notes after the results.", "structure": {"cell": {"a": 14.337, "b": 6.356, "c": 8.062, "beta": 117.51}, "sites": [["Fr", "4i", 0.1884, 0, 0.7852], ["Fr", "4i", 0.4656, 0, 0.7138], ["Cu", "2a", 0, 0, 0], ["Cu", "4i", 0.1963, 0, 0.3181], ["F", "4f", 0.25, 0.25, 0.5], ["F", "4i", 0.0681, 0, 0.3316], ["F", "4i", 0.3146, 0, 0.2792], ["F", "8j", 0.1083, 0.2066, 0.0662]], "relaxed_in": "r²SCAN", "starting_structure": "a guess, made by putting other elements into another crystal's structure, with its cell estimated from like compounds, by learned potentials and a fit to DFT's volumes"}, "values": {"sites": {"Fr1": {"Vzz_1e21_V_per_m2": 12.8, "asymmetry": 0.62}, "Fr2": {"Vzz_1e21_V_per_m2": 13.1, "asymmetry": 0.16}, "Cu1": {"Vzz_1e21_V_per_m2": -17.7, "asymmetry": 0.05, "Vzz_axis": "at 89° to its shortest bond (to F)", "isotope": "63Cu", "quadrupole_coupling_size_MHz": 94.4, "highest_NQR_line_MHz": 47.2}, "Cu2": {"Vzz_1e21_V_per_m2": 21.3, "asymmetry": 0.03, "Vzz_axis": "towards a neighbouring F", "isotope": "63Cu", "quadrupole_coupling_size_MHz": 113, "highest_NQR_line_MHz": 56.6}, "F1": {"Vzz_1e21_V_per_m2": 10.6, "asymmetry": 0.18}, "F2": {"Vzz_1e21_V_per_m2": 8.92, "asymmetry": 0.33}, "F3": {"Vzz_1e21_V_per_m2": 10.2, "asymmetry": 0.0}, "F4": {"Vzz_1e21_V_per_m2": 7.39, "asymmetry": 0.72}}}, "ground_state": {"method": "r²SCAN", "program": "dft", "energy_above_hull_meV_per_atom": 4, "magnetic_order": "ferromagnetic", "kind_of_order_is_decided_in_this_method": false}, "notes_on_the_results": {"notes": ["By Löwdin's projections, Cu1's d orbitals hold 9.21 electrons, and dxy + dx²−y² − (dxz + dyz)/2 − dz² is −0.70, with z along the axis of Vzz; Cu2's d orbitals hold 9.20 electrons, and dxy + dx²−y² − (dxz + dyz)/2 − dz² is +0.72, with z along the axis of Vzz. These counts move charge from anions to cations, so they compare only between sites with like neighbours, and to about 0.03 electron. A positive imbalance makes Vzz more positive, but uneven p orbitals, which aren't counted, often outweigh it.", "The remaining notes are on the crystal's structure and ground state.", "The magnetic order is undecided, since the lowest states are too close to rank with confidence.", "Without a U, the gap in r²SCAN of a compound with moments on an open d shell can be several times too narrow."]}, "run_times": {"this_property": ["r²SCAN single point with electric field gradients (17 atoms, 128 k-points, spin-polarised): 26 s on 16 vCPUs (AMD EPYC).", "r²SCAN single point (17 atoms, 128 k-points, spin-polarised): 86 s on 16 vCPUs (Intel Xeon).", "Together these used 30 vCPU-minutes."]}}